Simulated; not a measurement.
{"formula": "CdIn2Te4", "space_group": "I-4", "property": "core-level binding energy in X-ray photoemission", "of": {"line": "Te 3d5/2"}, "method": {"name": "HSE06 without the valence electrons' spin–orbit coupling, with a core electron taken out of one atom in a supercell of 56 atoms, and the valence electrons relaxed (ΔSCF)", "program": "dft", "known_error": "In our tests without moments, this calculation in HSE06 put 15 measured lines of elements past Ti too low by 0.4 to 2.8 eV, so only differences between one element's crystals should be set against measurements."}, "notes": ["The hole leaves the supercell charged. The DFT code adds 0.19 eV for its periodic images, with the electrons' permittivity of 8.4 to 8.5 that it gives in r²SCAN.", "Counted from the valence band's top, an energy tells as much of that top as of the atom's charge, and a spectrum that is counted from the Fermi level would lie higher.", "If the valence band's top is mainly of the p states of Te, spin–orbit coupling would raise it, and the energy with it, by tenths of an eV.", "The energies are the calculation's own, with no measured line to set their scale. In the supercell, the DFT code's search for a lower state of the electrons was off. Satellites, vibrations and surfaces are left out.", "The remaining notes are on the crystal's structure and ground state.", "The gap in r²SCAN+rVV10 is typically 20 to 30% too narrow, by our tests.", "With spin–orbit coupling a gap in r²SCAN+rVV10 is usually too narrow, so it needn't be nearer the real one than the gap without."], "values": {"binding_energy_from_the_valence_band_top_eV": 568.93, "counted_from": "the valence band's top"}, "structure": {"cell": {"a": 6.292, "c": 12.475}, "sites": [["Cd", "2a", 0, 0, 0], ["In", "2b", 0, 0, 0.5], ["In", "2c", 0, 0.5, 0.25], ["Te", "8g", 0.2236, 0.2721, 0.6376]], "relaxed_in": "r²SCAN+rVV10", "starting_structure": "a measured one from the Crystallography Open Database"}, "ground_state": {"method": "r²SCAN+rVV10", "program": "dft", "energy_above_hull_meV_per_atom": 0, "magnetic_order": "none"}, "notes_on_the_results": {"notes": ["The same calculation in plain r²SCAN gives 571.83 eV. Part of that difference is the core's own, and alike in all of the element's crystals."]}, "run_times": {"this_property": ["HSE06 single point (7 atoms, 72 k-points): 24 s on 16 vCPUs (AMD EPYC).", "r²SCAN DFPT permittivity and Born charges with their ground state (7 atoms, 75 k-points, 6×6×6 k-mesh for the density and further k-points of its own for the field's response): 34 s on 16 vCPUs (AMD EPYC).", "pydefect, image-charge correction: 2 s on 4 vCPUs (AMD EPYC).", "HSE06 ΔSCF core-level binding energy from a ground state and a spin-polarised core-hole run (56 atoms, 9 k-points): 3.4 h on 32 vCPUs (Intel Xeon).", "r²SCAN+rVV10 single point (7 atoms, 72 k-points): 14 s on 4 vCPUs (Intel Xeon).", "r²SCAN single point (7 atoms, 72 k-points): 14 s on 4 vCPUs (Intel Xeon).", "r²SCAN ΔSCF core-level binding energy from a ground state and a spin-polarised core-hole run (56 atoms, 9 k-points): 12 min on 16 vCPUs (Intel Xeon).", "Together these used 111 vCPU-hours."]}}